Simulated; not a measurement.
{"step": "CCCHCO* → CCHCC* + O*", "face": "Cu(111)", "about": "Part of a network of reactions for the thermal atomic layer deposition of Cu on itself. The slab was cut from the crystal at rev-vdW-DF2's lattice (a = 3.608 Å), and is 6.2 Å thick, with its lowest 50% of atoms held. In rev-vdW-DF2's tests of this slab with Cl, CO and an adatom, a finer k-mesh than the energies' moved an energy of adsorption by up to 0.02 eV (1.4%), a wider cell (where the site was the same) by 0.03 eV (2.2%), and more held layers by 0.04 eV (3.0%), where the percentages are of those energies' mean size.", "method": "Plane-wave PAW DFT in our DFT code. rev-vdW-DF2 made the structures and vibrations, from starts that learned potentials proposed, and r²SCAN+rVV10, optB88-vdW and RPBE are single points on those structures. optB88-vdW is close kin to rev-vdW-DF2, so their agreement shows little, and RPBE has no dispersion, so it binds large fragments too weakly. A star marks what is adsorbed. Each fragment is alone in its cell on a clean face, where a film that grows is crowded and rough. Energies are electronic, with no zero-point energy unless they say so. The slab is Cu64, with its lowest 32 atoms held, in a cell of 0.90 nm² by 22.5 Å, with a dipole correction. Its k-mesh is 2×2 shifted for structures and 4×4 shifted for energies, which are extrapolated from a Gaussian smearing of 0.2 eV. Each energy had a search for lower electronic states. rev-vdW-DF2's also tested for a magnet, and the other methods have spin only where it found one. Wavenumbers are with the slab held still, so by the reduced mass the stretch of a bond to one of its atoms is too low, by up to about half where that atom is much the lighter. Reactants and products are each at their lowest found, and apart, from runs that aren't among those timed here. Atoms count as bonded within 1.22 times the sum of their covalent radii plus 0.1 Å, and hollows of different stacking aren't told apart.", "search": "The learned potential PET-MAD began 18 scans and 40 guesses with the bonds half made, and refined the lowest, which it also tried at 24 other places. Another learned potential climbed from 32 copies of the lowest tops. DFT tried 4 of the lowest paths, and a lower one may exist. Moves between sites and conformers are taken to be faster than the step. One calculator jumped between all these structures, which is the likely cause of any warning on its trajectory's energy.", "known_errors": ["Against 15 barriers of small molecules on Ru, Rh, Ir and NiAl, derived from measurements (three are those of functionals that match molecular beams, one of them RPBE), the mean absolute error was 0.41 eV (46% of the mean size) in rev-vdW-DF2, 0.50 (55%) in r²SCAN+rVV10, 0.35 (39%) in optB88-vdW and 0.16 (18%) in RPBE. On average rev-vdW-DF2 put the 7 from the gas 0.56 eV (77%) too low, the 5 splittings on the surface 0.29 eV (31%) too low and the 3 recombinations 0.28 eV (22%) too high. In rev-vdW-DF2, 29 differences between them of over 0.2 eV (0.87 on average) were 58% off, and 86% had the right sign. So rev-vdW-DF2 missed our pass mark (0.2 eV and 25%, with differences under 50% off and 85% right in sign). RPBE met it. Trends between faces are barely tested. No measured case had a halogen, a precursor or a large ligand, or was on Mo or a silicide.", "A random 162 steps were searched again on PET-MAD alone, about three times as hard and from another seed. In rev-vdW-DF2 its top was over 0.1 eV lower (about 14% of a typical barrier) in 24, and that much higher in 11. Only 10 of the lower ones were converged saddles that lead to the products, and those were at most 0.5 eV lower.", "As a test of the program alone, VASP made r²SCAN+rVV10 single points on the same structures for 1099 steps of smaller fragments without spin. Its barriers differed from our DFT code's by a mean 0.004 eV (0.6% of their mean size), and by at most 0.03."], "outcome": "The top is a saddle that was converged on DFT's forces, with a negative curvature along its mode. DFT relaxations from its two sides gave the structures before and after it. Those could stop at 0.05 eV/Å, so either may be a shelf and no true minimum.", "top_above_the_reactants_eV": {"rev-vdW-DF2": 1.92, "r²SCAN+rVV10": 1.96, "optB88-vdW": 1.88, "RPBE": 2.02, "range": "0.14 eV, 7% of their mean size (0.08 eV without RPBE)"}, "reaction_energy_eV": {"rev-vdW-DF2": 1.04, "r²SCAN+rVV10": 0.86, "optB88-vdW": 1.04, "RPBE": 1.21, "range": "0.35 eV, 34% of their mean size (0.18 eV without RPBE)", "signs": "agree"}, "rates": {"about": "By transition-state theory, at kT/h over the highest in free energy of the top and the two sides, with no tunnelling, diffusion or count of equivalent paths. Where two fragments meet, a constant is per site, and is to be multiplied by both coverages. The adsorbate's atoms vibrate harmonically on a rigid slab, with imaginary modes and those under 50 cm⁻¹ raised to that, which understates the entropy of what is loosely bound.", "°C": [200, 300, 400], "forward": {"rev-vdW-DF2_zero_point_change_to_the_top_eV": -0.06, "rev-vdW-DF2_prefactor_over_the_top_at_300_°C_per_s": "2.2e+12", "log10_rate_constant_per_s": {"rev-vdW-DF2": [-7.5, -4.0, -1.6], "r²SCAN+rVV10": [-8.0, -4.4, -1.9], "optB88-vdW": [-7.0, -3.6, -1.2], "RPBE": [-8.5, -4.9, -2.3], "range": [1.5, 1.3, 1.1], "range_without_RPBE": [1.0, 0.8, 0.7]}}, "backward": {"rev-vdW-DF2_zero_point_change_to_the_top_eV": -0.04, "rev-vdW-DF2_prefactor_over_the_top_at_300_°C_per_s": "1.2e+13", "log10_rate_constant_per_s": {"rev-vdW-DF2": [4.0, 5.7, 6.8], "r²SCAN+rVV10": [1.6, 3.7, 5.1], "optB88-vdW": [4.5, 6.0, 7.1], "RPBE": [4.9, 6.3, 7.4], "range": [3.3, 2.6, 2.3], "range_without_RPBE": [2.9, 2.3, 2.0]}}}, "in_rev-vdW-DF2": {"apart": {"CCCHCO*": "C to 3 Cu; C to 1 Cu; C to 2 Cu; O to 1 Cu", "CCHCC*": "C to 3 Cu (×2); C to 1 Cu (×2)", "O*": "O to 3 Cu"}, "along_the_path": {"before": {"eV_against_the_top_on_the_structures_mesh": -1.84, "parting_C5–O6_Å": 1.27, "bonded": "C to 3 Cu; C to 1 Cu; C to 2 Cu; O to 1 Cu"}, "top": {"eV_against_the_top_on_the_structures_mesh": 0.0, "parting_C5–O6_Å": 2.09, "bonded": "C to 3 Cu (×2); C to 1 Cu; O to 3 Cu"}, "after": {"eV_against_the_top_on_the_structures_mesh": -0.4, "parting_C5–O6_Å": 2.95, "bonded": "C to 3 Cu (×2); C to 1 Cu; O to 3 Cu"}}, "at_the_top": {"bonds_to_the_slab_Å": {"C1–Cu(s)": [1.99, 2.04, 2.1], "C2–Cu(s)": [2.3], "C5–Cu(s)": [1.93, 1.99, 2.28], "O6–Cu(s)": [1.92, 2.0, 2.02]}, "own_bonds_Å": {"C1–C2": 1.28, "C2–C3": 1.4, "C3–H4": 1.09, "C3–C5": 1.39}, "bader_charge_e": -1.63, "bader_charges_e": {"C1": -0.32, "C2": -0.32, "C3": 0.06, "H4": 0.1, "C5": -0.28, "O6": -0.88}, "work_function_eV": {"clean": 5.02, "with_it": 4.9}, "d_band_centre_of_the_bonded_atoms_when_clean_eV": -2.44, "largest_move_of_a_slab_atom_Å": 0.19, "wavenumbers_cm-1": "341i 144 185 222 276 309 327 333 362 414 424 515 704 1016 1154 1299 1772 3085", "structure_Å": "C1 0.00 0.00 1.45; C2 0.99 -0.39 2.16; C3 2.24 -0.90 2.52; H4 2.74 -0.80 3.49; C5 2.76 -1.50 1.38; O6 4.85 -1.49 1.30; Cu(s) -1.39 -0.65 0.19; Cu(s) 1.24 -0.69 -0.10; Cu(s) -0.10 1.54 0.13; Cu(s) 2.48 -2.91 0.10; Cu(s) 3.74 -0.49 -0.03; Cu(s) 5.04 -2.96 0.09; Cu(s) 6.28 -0.64 0.16"}}, "run_times": ["a search for a fragment's poses with the learned potential PET-MAD (70 atoms): 844 s on 16 vCPUs (Intel Xeon).", "a search for a step's saddles with the learned potential PET-MAD (70 atoms): 462 s on 16 vCPUs (AMD EPYC).", "rev-vdW-DF2 search for a saddle and its ends in our DFT code, with the learned potential PET-MAD choosing the steps, 2 runs (70 atoms): 689 to 1,030 s each on 16 vCPUs (AMD EPYC, Intel Xeon).", "rev-vdW-DF2 relaxation of a slab in our DFT code (64 atoms): 33 s on 16 vCPUs (AMD EPYC).", "rev-vdW-DF2 single point on a slab in our DFT code, with a search for lower electronic states, 3 runs (64 to 70 atoms): 61 to 808 s each on 16 vCPUs (AMD EPYC, Intel Xeon).", "r²SCAN+rVV10 single point on a slab in our DFT code, with a search for lower electronic states, 2 runs (64 to 70 atoms): 156 to 254 s each on 16 vCPUs (AMD EPYC, Intel Xeon).", "optB88-vdW single point on a slab in our DFT code, with a search for lower electronic states, 2 runs (64 to 70 atoms): 51 to 128 s each on 16 vCPUs (AMD EPYC, Intel Xeon).", "RPBE single point on a slab in our DFT code, with a search for lower electronic states, 2 runs (64 to 70 atoms): 42 to 152 s each on 16 vCPUs (AMD EPYC, Intel Xeon).", "searches for saddles and their ends with a learned potential, and not DFT (70 atoms): 14 s on one shared H100.", "rev-vdW-DF2 force constants of an adsorbate by finite differences in our DFT code (70 atoms): 461 s on 16 vCPUs (AMD EPYC)."]}